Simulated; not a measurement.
{"formula": "Hf3Rh2Sn3", "space_group": "P-62m", "property": "electric field gradients and quadrupole couplings", "method": {"name": "r²SCAN", "program": "dft", "known_error": "In our tests on 74 crystals, 83 quadrupole couplings of various elements lay typically 10% from the measured ones, and within 25% four times in five, though small ones can be far off."}, "notes": ["The gradients are for atoms at rest. Vzz is the tensor's principal value of largest size. A coupling is the size of eQVzz/h, for the isotope's tabulated quadrupole moment Q (Stone, IAEA, INDC(NDS)-0833, 2021).", "Spin–orbit coupling is left out, which can move the gradients at and beside Hf and Sn. In our tests it moved some heavy elements' by next to nothing, and Bi's in Bi₂Se₃ by over half."], "caution": "Some of these results are doubtful; see the notes after them.", "structure": {"cell": {"a": 7.462, "c": 3.277}, "sites": [["Hf", "3f", 0.3957, 0, 0], ["Rh", "2d", "1/3", "2/3", 0.5], ["Sn", "3g", 0.7475, 0, 0.5]], "relaxed_in": "r²SCAN", "starting_structure": "a calculated one from the Alexandria database"}, "values": {"sites": {"Hf": {"Vzz_1e21_V_per_m2": 21.8, "asymmetry": 0.21, "Vzz_axis": "at right angles to c", "isotope": "177Hf", "quadrupole_coupling_size_MHz": 1773, "highest_NQR_line_MHz": 378}, "Rh": {"Vzz_1e21_V_per_m2": 3.05, "asymmetry": 0.0}, "Sn": {"Vzz_1e21_V_per_m2": -9.76, "asymmetry": 0.28}}}, "ground_state": {"method": "r²SCAN", "program": "dft", "energy_above_hull_meV_per_atom": 63, "magnetic_order": "none"}, "notes_on_the_results": {"notes": ["At Rh and Sn, a coarser mesh of k-points may change the gradient by up to a quarter, or by 0.04 × 10²¹ V/m² where it is small."]}, "run_times": {"this_property": ["r²SCAN single point with electric field gradients (8 atoms, 3,025 k-points): 29 s on 16 vCPUs (AMD EPYC).", "r²SCAN single point with electric field gradients (8 atoms, 1,539 k-points): 52 s on 4 vCPUs (AMD EPYC).", "Together these used 11 vCPU-minutes."]}}